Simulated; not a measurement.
{"formula": "BaV2As2", "space_group": "I4/mmm", "property": "orbital make-up of the electronic states", "method": {"name": "r²SCAN, with Löwdin's projections of the states", "program": "our DFT code", "known_error": "In our tests on 61 crystals, our DFT code and VASP agreed within 0.05 eV on a centre and 1 point on a share nine times in ten, but another choice of orbitals often changes a share by 10 to 60% of itself, and typically moves a centre by 0.1 eV, or by 0.3 for an early metal's d and 0.7 for a metal's p."}, "notes": ["Our DFT code projects the states on free atoms' orbitals, made orthogonal by Löwdin's method, and our own script averages over energy, so counts and shares are approximate.", "A shell's centre is the mean energy of the middle 80% of its filled states, over all its element's atoms, and its marks are the means around their 10% and 90% points. Its count includes its share of the bonds, so a formally empty shell has one too.", "Energies are from the Fermi level, and states are counted down to −17 eV. A shell may have gaps between its marks, so its centre is a mean and needn't be a level. Weight in a distant band can pull a mark far out, and the centre too.", "Densities of states are of both spins, and are converged to about 5%, except beside narrow peaks and in dips. Those at the Fermi level are averaged over about 0.1 eV, so beside a steep edge they take in its tail.", "The rest of the states lies in shells that aren't named, such as most elements' outer s, or in no orbital, as between the atoms. Most metals' empty p shells aren't projected on, so their neighbours' counts and shares take in part of that weight.", "The empty d shell of Ba is projected on for the shares, and not for the counts.", "The d shell of Ba is wide enough to take in part of the neighbours' states, so its weight at the Fermi level can be too high.", "These states are calculated without spin–orbit coupling, which would split Ba 5p.", "The remaining notes are on the crystal's structure and ground state.", "r²SCAN's large moments on V made several metals' volumes over 5% too large in our tests."], "caution": "The crystal's structure or ground state is in some doubt; see the notes after the results.", "structure": {"cell": {"a": 3.998, "c": 13.9}, "sites": [["Ba", "2a", 0, 0, 0], ["V", "4d", 0, 0.5, 0.25], ["As", "4e", 0, 0, 0.3608]], "relaxed_in": "r²SCAN", "starting_structure": "a calculated one from the Alexandria database"}, "values": {"filled_shells": {"Ba 5p": {"electrons_per_atom": 6.0, "centre_eV": -13.93, "lower_mark_eV": -14.4, "upper_mark_eV": -13.1}, "V 3d": {"electrons_per_atom": 3.9, "centre_eV": -1.58, "lower_mark_eV": -3.9, "upper_mark_eV": -0.4}, "As 4s": {"electrons_per_atom": 1.7, "centre_eV": -11.03, "lower_mark_eV": -11.8, "upper_mark_eV": -9.0}, "As 4p": {"electrons_per_atom": 4.2, "centre_eV": -3.12, "lower_mark_eV": -4.4, "upper_mark_eV": -1.7}}, "states_at_the_fermi_level_per_eV_per_atom": 0.42, "mean_states_per_eV_per_atom_in_ranges_from_the_fermi_level": {"−1.5 to 0 eV": 0.77, "−0.3 to 0 eV": 0.55, "0 to 0.3 eV": 0.44, "0 to 1.5 eV": 0.58}, "shares_at_the_fermi_level_percent": {"V 3d": 72, "As 4p": 12, "Ba 5d": 8, "As 4s": 1, "the rest": 6}, "states_at_the_fermi_level_per_eV_per_atom_of_its_element": {"Ba 5d": 0.17, "V 3d": 0.75, "As 4s": 0.013, "As 4p": 0.13}}, "ground_state": {"method": "r²SCAN", "program": "our DFT code", "energy_above_hull_meV_per_atom": 0, "magnetic_order": "antiferromagnetic"}, "notes_on_the_results": {"notes": ["Within 1.5 eV of the Fermi level the density of states, per eV and atom and averaged over about 0.1 eV, is highest (1.37) at −0.75 eV. It stays above half of that from −1.23 to −0.23 eV. Within 1.5 eV of the Fermi level it is lowest (0.22) at the lower end of that range.", "The remaining notes are on the crystal's structure and ground state.", "Only some starts reach its moments, and DFT often gives such a metal moments that the real one lacks, so this one's may not be real."]}, "run_times": {"this_property": ["Our DFT code, r²SCAN single point with density of states, 2 runs (10 atoms, 243 k-points, 1,445-point k-mesh for the density of states, spin-polarised): 22 s each on 16 vCPUs (AMD EPYC).", "Of these, the runs added for the analysis of the shells (methods run: r²SCAN) used 5.9 vCPU-minutes.", "Of these, the runs added for the analysis of the Fermi level (methods run: r²SCAN) used 5.9 vCPU-minutes.", "A calculation may also rest on runs that weren't added for it."]}}